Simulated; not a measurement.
{"formula": "BiCoO3", "space_group": "P4mm", "property": "electronic permittivity and Born charges", "method": {"name": "HSE06 perturbation theory, with the ions held, on the structure from r²SCAN+U (U = 2.3 eV on Co), in its magnetic order", "program": "dft", "known_error": "In our tests of HSE06 on 15 magnetic insulators, beside four in which it gave no value or didn't finish, the electronic permittivity was typically 6% from the measured one, and no crystal's mean error was much over 10%, except in two compounds of Eu, whose values were 20 and 51% too high."}, "notes": ["The indices and the reflectance, at normal incidence, hold well below the gap and above the vibrations, and the polarisability is by Clausius and Mossotti's relation. A single permittivity is a mean over directions, and the single index and the reflectance follow from the mean electronic permittivity. The principal indices are listed lowest first, and the birefringence is their spread.", "Tensors have x along a and y in the plane of a and b, and a Born tensor is that of the atom at its site's listed position, with a row for each direction of the field. An element's sites are numbered in the structure's order.", "The structure's stability wasn't tested in HSE06.", "The values leave out spin–orbit coupling.", "The remaining notes are on the crystal's structure and ground state.", "In our tests on oxides, the gap in r²SCAN with a U missed measured ones by 0.5 eV on average, and was about as often too wide as too narrow.", "With spin–orbit coupling a gap in r²SCAN+U is usually too narrow, so it needn't be nearer the real one than the gap without.", "r²SCAN+U can choose the wrong magnetic order, or give one to a crystal that really has none."], "structure": {"cell": {"a": 3.723, "c": 4.76}, "sites": [["Bi", "1a", 0, 0, 0], ["Co", "1b", 0.5, 0.5, 0.4265], ["O", "1b", 0.5, 0.5, 0.7932], ["O", "2c", 0.5, 0, 0.2711]], "relaxed_in": "r²SCAN+U (U = 2.3 eV on Co)", "starting_structure": "a calculated one from the Alexandria database"}, "values": {"electronic_permittivity": 5.84, "refractive_index": 2.42, "principal_refractive_indices": [2.395, 2.395, 2.46], "birefringence": 0.065, "reflectance_below_the_gap": 0.172, "electronic_polarisability_Å3_per_formula_unit": 9.73, "electronic_permittivity_tensor": [[5.74, 0, 0], [0, 5.74, 0], [0, 0, 6.05]], "born_charges_e": [{"site": "Bi", "mean": 4.66, "tensor": [[5.09, 0, 0], [0, 5.09, 0], [0, 0, 3.82]]}, {"site": "Co", "mean": 2.84, "tensor": [[2.47, 0, 0], [0, 2.47, 0], [0, 0, 3.57]]}, {"site": "O1", "mean": -2.47, "tensor": [[-2.1, 0, 0], [0, -2.1, 0], [0, 0, -3.23]]}, {"site": "O2", "mean": -2.51, "tensor": [[-2.92, 0, 0], [0, -2.54, 0], [0, 0, -2.08]]}]}, "ground_state": {"method": "r²SCAN+U", "program": "dft", "energy_above_hull_meV_per_atom": 42, "magnetic_order": "antiferromagnetic"}, "run_times": {"this_property": ["HSE06 single point (10 atoms, 36 k-points, spin-polarised): 48 s on 16 vCPUs (Intel Xeon).", "HSE06 DFPT permittivity and Born charges with their ground state (10 atoms, 36 k-points, further k-points of its own for the field's response, spin-polarised): 6.5 min on 16 vCPUs (Intel Xeon).", "Together these used 1.9 vCPU-hours."]}}